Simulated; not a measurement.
{"formula": "RhPd3Pt3", "space_group": "R-3", "property": "orbital make-up of the electronic states", "method": {"name": "r²SCAN, with Löwdin's projections of the states", "program": "our DFT code", "known_error": "In our tests on 61 crystals, our DFT code and VASP agreed within 0.05 eV on a centre and 1 point on a share nine times in ten, but another choice of orbitals often changes a share by 10 to 60% of itself, and typically moves a centre by 0.1 eV, or by 0.3 for an early metal's d and 0.7 for a metal's p."}, "notes": ["Our DFT code projects the states on free atoms' orbitals, made orthogonal by Löwdin's method, and our own script averages over energy, so counts and shares are approximate.", "A shell's centre is the mean energy of the middle 80% of its filled states, over all its element's atoms, and its marks are the means around their 10% and 90% points. Its count includes its share of the bonds, so a formally empty shell has one too.", "Energies are from the Fermi level, and states are counted down to −12 eV. A shell may have gaps between its marks, so its centre is a mean and needn't be a level. Weight in a distant band can pull a mark far out, and the centre too.", "Densities of states are of both spins, and are converged to about 5%, except beside narrow peaks and in dips. Those at the Fermi level are averaged over about 0.1 eV, so beside a steep edge they take in its tail.", "The rest of the states lies in shells that aren't named, such as most elements' outer s, or in no orbital, as between the atoms. Most metals' empty p shells aren't projected on, so their neighbours' counts and shares take in part of that weight.", "These states are calculated without spin–orbit coupling, which would split Pt 5d.", "The remaining notes are on the crystal's structure and ground state.", "The magnetic orders were compared without spin–orbit coupling, which is strong on Rh, and can change which is lowest.", "r²SCAN can give a metal moments that are too large, or that the real one lacks, and can choose the wrong order."], "values": {"filled_shells": {"Rh 4d": {"electrons_per_atom": 8.1, "centre_eV": -2.67, "lower_mark_eV": -5.4, "upper_mark_eV": -0.5}, "Pd 4d": {"electrons_per_atom": 9.2, "centre_eV": -2.82, "lower_mark_eV": -5.2, "upper_mark_eV": -0.6}, "Pt 5d": {"electrons_per_atom": 8.9, "centre_eV": -3.34, "lower_mark_eV": -5.7, "upper_mark_eV": -0.7}}, "states_at_the_fermi_level_per_eV_per_atom": 1.17, "mean_states_per_eV_per_atom_in_ranges_from_the_fermi_level": {"−1.5 to 0 eV": 1.46, "−0.3 to 0 eV": 1.39, "0 to 0.3 eV": 1.04, "0 to 1.5 eV": 0.61}, "shares_at_the_fermi_level_percent": {"Pt 5d": 42, "Pd 4d": 35, "Rh 4d": 17, "the rest": 6}, "states_at_the_fermi_level_per_eV_per_atom_of_its_element": {"Rh 4d": 1.38, "Pd 4d": 0.95, "Pt 5d": 1.15}}, "structure": {"cell": {"a": 7.324, "c": 13.544}, "sites": [["Rh", "6c", 0, 0, 0.2474], ["Pd", "18f", 0.0477, 0.2375, 0.4157], ["Pt", "18f", 0.0513, 0.2408, 0.9162]], "relaxed_in": "r²SCAN", "starting_structure": "a calculated one from the Alexandria database"}, "ground_state": {"method": "r²SCAN", "program": "our DFT code", "energy_above_hull_meV_per_atom": 24, "magnetic_order": "ferromagnetic"}, "notes_on_the_results": {"notes": ["Within 1.5 eV of the Fermi level the density of states, per eV and atom and averaged over about 0.1 eV, is highest (1.77) at −0.35 eV. Within 1.5 eV of the Fermi level it is lowest (0.24) at +1.20 eV."]}, "run_times": {"this_property": ["Our DFT code, r²SCAN single point with density of states (14 atoms, 6×6×6 k-mesh, 12×12×12 k-mesh for the density of states, spin-polarised): 2.4 min on 16 vCPUs (Intel Xeon)."]}}